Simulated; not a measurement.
{"formula": "ZrNiGe", "space_group": "Pnma", "property": "phonon spectrum", "method": {"name": "harmonic phonons by finite displacements in r²SCAN", "program": "The DFT code for the forces and phonopy 4.13 for the interpolation, with our own scripts for the force constants and sums", "known_error": "In our tests on crystals that r²SCAN makes metals without moments, the entropy at 298 K was typically 2% from the measured one and at worst 13% too low (13 crystals), the highest optical frequency at Γ, without any longitudinal shift, typically 4% and at worst 14% (14), and the zone's boundary wasn't tested."}, "notes": ["The force constants are from frozen waves at 10 distinct wavevectors, on a superlattice that is at least 13 Å across.", "The electrons are smeared by 0.15 eV, which weakens any anomaly that comes from the Fermi surface.", "The sums over the modes are given whether or not the crystal survives to each temperature, and leave out anharmonicity, thermal expansion and the electrons' part.", "The k-points can move a metal's low modes far: in our tests a denser mesh raised one by half in one metal, and made a large imaginary one real in another.", "An instability that the Fermi surface causes between the calculated wavevectors could be missed, as could a weak one to a uniform strain.", "The Debye temperature is that of a Debye spectrum with the same mean frequency, and can lie far from the usual one, which rests on the sound waves.", "The dispersion's lines are in the reciprocal axes of the conventional cell, and run from Γ up to the wave that doubles the primitive cell. A point with * is interpolated, which is least sure for the lowest branches, and can make a real mode imaginary.", "Wavevectors q are in the reciprocal axes of the conventional cell."], "caution": "Some of these results are doubtful; see the notes after them.", "values": {"has_imaginary_modes": false, "highest_frequency_cm-1": 284, "optical_frequencies_at_gamma_cm-1": [106, 111, 118, 126, 130, 130, 135, 137, 150, 167, 168, 172, 172, 175, 178, 182, 186, 186, 189, 206, 212, 221, 228, 232, 234, 245, 255, 256, 257, 261, 263, 268, 280], "frequencies_at_zone_boundary_cm-1": {"q = (0, 0, 1/2)": [73, 73, 73, 73, 120, 120, 132, 132, 137, 137, 141, 141, 158, 158, 167, 167, 168, 168, 182, 182, 190, 190, 216, 216, 227, 227, 235, 235, 246, 246, 255, 255, 265, 265, 277, 277], "q = (1/2, 0, 0)": [76, 76, 86, 86, 108, 108, 119, 119, 132, 132, 160, 160, 165, 165, 168, 168, 173, 173, 183, 183, 188, 188, 205, 205, 218, 218, 239, 239, 250, 250, 256, 256, 263, 263, 270, 270], "q = (0, 1/2, 0)": [88, 88, 102, 102, 127, 127, 128, 128, 143, 143, 160, 160, 165, 165, 178, 178, 181, 181, 187, 187, 187, 187, 192, 192, 232, 232, 234, 234, 250, 250, 260, 260, 263, 263, 284, 284], "q = (1/2, 0, 1/2)": [95, 95, 101, 101, 102, 102, 112, 112, 142, 142, 150, 150, 170, 170, 173, 173, 180, 180, 181, 181, 187, 187, 190, 190, 221, 221, 240, 240, 252, 252, 255, 255, 264, 264, 270, 270], "q = (1/2, 1/2, 1/2)": [99, 99, 99, 99, 133, 133, 133, 133, 150, 150, 150, 150, 163, 163, 163, 163, 180, 180, 180, 180, 192, 192, 192, 192, 234, 234, 234, 234, 255, 255, 255, 255, 274, 274, 274, 274], "q = (0, 1/2, 1/2)": [101, 101, 103, 103, 111, 111, 132, 132, 149, 149, 156, 156, 161, 161, 175, 175, 181, 181, 183, 183, 191, 191, 198, 198, 232, 232, 234, 234, 248, 248, 260, 260, 264, 264, 284, 284], "q = (1/2, 1/2, 0)": [103, 103, 103, 103, 124, 124, 124, 124, 150, 150, 150, 150, 167, 167, 167, 167, 178, 178, 178, 178, 195, 195, 195, 195, 233, 233, 233, 233, 254, 254, 254, 254, 274, 274, 274, 274]}, "dispersion_cm-1": {"(ζ, 0, 0)": {"ζ = 0": [0, 0, 0, 106, 111, 118, 126, 130, 130, 135, 137, 150, 167, 168, 172, 172, 175, 178, 182, 186, 186, 189, 206, 212, 221, 228, 232, 234, 245, 255, 256, 257, 261, 263, 268, 280], "ζ = 1/4*": [41, 47, 72, 101, 109, 112, 115, 116, 131, 142, 151, 155, 167, 167, 167, 172, 174, 179, 183, 185, 190, 195, 200, 205, 211, 230, 236, 239, 243, 254, 256, 258, 261, 263, 267, 277], "ζ = 1/2": [76, 76, 86, 86, 108, 108, 119, 119, 132, 132, 160, 160, 165, 165, 168, 168, 173, 173, 183, 183, 188, 188, 205, 205, 218, 218, 239, 239, 250, 250, 256, 256, 263, 263, 270, 270]}, "(0, ζ, 0)": {"ζ = 0": [0, 0, 0, 106, 111, 118, 126, 130, 130, 135, 137, 150, 167, 168, 172, 172, 175, 178, 182, 186, 186, 189, 206, 212, 221, 228, 232, 234, 245, 255, 256, 257, 261, 263, 268, 280], "ζ = 1/4*": [72, 73, 98, 106, 114, 116, 119, 130, 134, 135, 150, 152, 162, 164, 166, 173, 179, 181, 181, 188, 189, 198, 199, 203, 226, 229, 232, 244, 245, 247, 252, 261, 265, 272, 275, 278], "ζ = 1/2": [88, 88, 102, 102, 127, 127, 128, 128, 143, 143, 160, 160, 165, 165, 178, 178, 181, 181, 187, 187, 187, 187, 192, 192, 232, 232, 234, 234, 250, 250, 260, 260, 263, 263, 284, 284]}, "(0, 0, ζ)": {"ζ = 0": [0, 0, 0, 106, 111, 118, 126, 130, 130, 135, 137, 150, 167, 168, 172, 172, 175, 178, 182, 186, 186, 189, 206, 212, 221, 228, 232, 234, 245, 255, 256, 257, 261, 263, 268, 280], "ζ = 1/4*": [38, 39, 65, 97, 103, 119, 131, 132, 137, 137, 138, 149, 163, 164, 166, 169, 174, 175, 177, 184, 189, 190, 210, 219, 220, 232, 233, 233, 242, 254, 254, 258, 261, 264, 272, 279], "ζ = 1/2": [73, 73, 73, 73, 120, 120, 132, 132, 137, 137, 141, 141, 158, 158, 167, 167, 168, 168, 182, 182, 190, 190, 216, 216, 227, 227, 235, 235, 246, 246, 255, 255, 265, 265, 277, 277]}}, "density_of_states": {"bin_width_cm-1": 20, "percent_of_modes": [0, 0, 1, 1, 5, 9, 8, 10, 15, 15, 3, 10, 11, 11, 1]}, "mean_frequency_cm-1": 184, "mean_frequency_by_element_cm-1": {"Zr": 175, "Ni": 175, "Ge": 201}, "debye_temperature_of_the_mean_frequency_K": 353, "widest_gap_cm-1": 0, "zero_point_energy_meV_per_atom": 34.2, "vibrational_free_energy_meV_per_atom": {"50 K": 34, "100 K": 31, "200 K": 16, "298 K": -11, "600 K": -134, "1000 K": -358}, "vibrational_entropy_J_per_K_mol_atoms": {"50 K": 1.9, "100 K": 8.5, "200 K": 21.3, "298 K": 30.2, "600 K": 47.0, "1000 K": 59.6}, "isochoric_heat_capacity_J_per_K_mol_atoms": {"50 K": 5.1, "100 K": 14.5, "200 K": 21.4, "298 K": 23.2, "600 K": 24.5, "1000 K": 24.8}, "isochoric_specific_heat_at_298_K_J_per_g_K": 0.313, "mean_on_site_force_constant_N_per_m": {"Zr": 180, "Ni": 114, "Ge": 192}, "rms_displacement_along_one_axis_at_298_K_Å": {"Zr": 0.064, "Ni": 0.075, "Ge": 0.067}, "rms_displacement_along_one_axis_at_0_K_Å": {"Zr": 0.035, "Ni": 0.042, "Ge": 0.037}, "rms_displacement_by_axis_at_298_K_Å": {"Zr": {"a": 0.061, "b": 0.066, "c": 0.064}, "Ni": {"a": 0.08, "b": 0.075, "c": 0.072}, "Ge": {"a": 0.066, "b": 0.062, "c": 0.072}}}, "structure": {"cell": {"a": 6.56, "b": 3.879, "c": 7.328}, "sites": [["Zr", "4c", 0.0165, 0.25, 0.1914], ["Ni", "4c", 0.1395, 0.25, 0.5625], ["Ge", "4c", 0.2676, 0.25, 0.8873]], "relaxed_in": "r²SCAN", "starting_structure": "a calculated one from the Materials Project"}, "ground_state": {"method": "r²SCAN", "program": "dft", "energy_above_hull_meV_per_atom": 33, "magnetic_order": "none"}, "notes_on_the_results": {"notes": ["The zone's boundary is listed only where a wave doubles the cell. The softest mode there has 39% of its kinetic energy on Zr, 32% on Ge and 29% on Ni, and moves the atoms mostly along a.", "The spectrum has no gap wider than 6 cm⁻¹.", "It's calculated as a metal, without LO–TO splitting, so if the real crystal has a gap, the top of each band of modes may be too low.", "The remaining notes are on the crystal's structure and ground state.", "The crystal lies 33 meV per atom above another structure of this formula, one built by analogy with a form of ZrNiSn, in space group F-43m."]}, "run_times": {"this_property": ["r²SCAN single point, 69 runs: from 11 s (12 atoms, 512 k-points) to 13 min (48 atoms, 128 k-points) on 16 vCPUs, summing to 2.7 h.", "phonopy, phonon spectrum and thermal properties from given force constants (12 atoms): 2 s on 4 vCPUs (AMD EPYC).", "phonopy, phonon density of states from given force constants (12 atoms): 1 s on 4 vCPUs (AMD EPYC).", "phonopy, phonon dispersion from given force constants (12 atoms): 2 s on 4 vCPUs (AMD EPYC).", "Together these used 44 vCPU-hours."]}}